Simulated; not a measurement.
{"formula": "Hf3TiO8", "space_group": "I-42m", "property": "point defect", "of": {"defect": "Ti on Hf's site", "site": ["Hf", "4d", 0, 0.5, 0.25]}, "method": {"name": "r²SCAN supercell at one k-point, searched from several starting structures in PBEsol, relaxed in VASP, given its energies by single points in our DFT code, corrected for its size, and set against HSE06's band edges", "program": "VASP 6.6.1 for the supercells' structures, with our DFT code for their energies, our DFT code for the band edges and the permittivity, and pydefect 0.10.1 for the correction", "known_error": "This sort of defect wasn't checked systematically, but donors' levels deeper than 0.1 eV were 0.4 eV from measured ones on average, and anion vacancies' 0.6 eV; formation energies were 0.5 eV off for Schottky and Frenkel pairs, nearly all in halides, and a like calculation of neutral oxygen vacancies was 0.8 eV off. All those tests but the oxygen vacancies' had VASP's energies for the supercells, and not our DFT code's. The cells weren't relaxed again in our DFT code, which would usually change the energies only slightly. A capture's relaxation and emission peak are more sensitive to that."}, "notes": ["Where Ti has a partly filled d or f shell, its levels are less sure, since r²SCAN misplaces such a shell.", "The remaining notes are on the crystal's structure and ground state.", "In a wide-gap oxide of Ti, V, Nb, Ta, Mo or W, the gap in r²SCAN is typically 0 to 15% below the measured edge of absorption, by our tests."], "caution": "Some of these results are doubtful; see the notes after them.", "values": {"host_band_gap_eV": 5.16, "stable_charges": [3, 2, 0, -1], "further_charges_may_be_stable": true, "transition_levels": [{"charges": "+3/+2", "above_valence_band_eV": 0.78, "below_conduction_band_eV": 4.38}, {"charges": "+2/0", "above_valence_band_eV": 0.84, "below_conduction_band_eV": 4.32}, {"charges": "0/-1", "above_valence_band_eV": 4.23, "below_conduction_band_eV": 0.93}], "formation_energy_with_fermi_level_at_valence_band_top_eV": {"+3": null, "+2": null, "0": 0.09, "-1": 4.32}, "formation_energy_with_fermi_level_in_mid_gap_eV": 0.09, "growth_for_these_energies": {"favours_the_defect": "most", "chemical_potentials_from_elements_at_0_K_eV": {"Ti": -1.95, "Hf": -3.38}, "in_equilibrium_with": ["the phases into which the crystal would decompose, in its place", "solid TiO₂ from the Materials Project"]}, "unpaired_electrons": {"+3": null, "+2": null, "0": 0, "-1": 1}, "capture_of_a_carrier": {"charge_before": -1, "captures": "hole", "zero_phonon_line_eV": 4.23, "relaxation_energy_eV": 0.93, "mean_phonon_energy_meV": 72, "huang_rhys_factor": 12.9, "classical_barrier_to_nonradiative_capture_eV": 2.94, "emission_peak_if_radiative_eV": 3.3, "emission_width_at_300_K_eV": 0.65}}, "structure": {"cell": {"a": 5.012, "c": 10.408}, "sites": [["Hf", "2a", 0, 0, 0], ["Hf", "4d", 0, 0.5, 0.25], ["Ti", "2b", 0, 0, 0.5], ["O", "8i", 0.208, 0.208, 0.1572], ["O", "8i", 0.2238, 0.2238, 0.4084]], "relaxed_in": "r²SCAN", "starting_structure": "an ordered model of a disordered alloy, made by putting other elements into a structure from the Materials Project or the Crystallography Open Database and relaxing it with the learned potential PET-OMat"}, "ground_state": {"method": "r²SCAN", "program": "our DFT code", "energy_above_hull_meV_per_atom": 35, "magnetic_order": "none"}, "notes_on_the_results": {"notes": ["Charges from +4 to −2 were calculated, in a supercell of 60 atoms whose images lie 9.5 Å apart. There, at one mean-value k-point, away from Γ, VASP relaxed 22 defect structures with PBEsol, and then, with r²SCAN, the best at each charge that the defect held. A relaxation stops, often at its first step in the second functional, once it is predicted to gain under 4 meV more in the first or 8 meV in the second, and that gain is counted. One that runs out of steps may have up to 50 meV left. The size correction (after Kumagai and Oba) uses a static permittivity of 17 to 56 by axis. Of two sites it is on the one that is lowest at a charge of 0, by 0.92 eV in PBEsol. Its other charges were started only there, and on another site its levels may differ.", "Aligned by the mean electrostatic potential, HSE06's valence-band top lies 0.67 eV below r²SCAN's, and its conduction-band bottom 0.64 eV above r²SCAN's, whose gap is 3.84 eV with the supercell's settings. These values leave out spin–orbit coupling, which hardly changes the ground state's gap. Unless it is said below, a deep level stays put while those edges move, so its depth changes by that edge's shift.", "The formation energies and levels are from single points in our DFT code with r²SCAN, at the same k-point, on the structures that VASP relaxed: the perfect cell's and the defect's at charges of +4, +3, +2, 0, −1 and −2, and also as the trapped hole distorts it. The elements' energies are our DFT code's too, as the chemical potentials are. The structures, the spins, the orbitals that decide which states count and the relaxation that follows a capture are VASP's. So are r²SCAN's own gap and band edges above, and the energy by which the perfect crystal traps a carrier, which therefore compares only roughly with the energies here.", "The level (+2/0) takes more than one electron at once (negative U), and there the charge +1 lies 0.36 eV higher with its hole self-trapped (and its self-interaction taken out).", "At a charge of 0, it has 7 O at 1.87 to 2.62 Å, where Hf had 8 O at 2.04 to 2.43 Å. At a charge of −1, with one unpaired electron and 85% of the atoms' spin on one Ti, it has 8 O at 1.97 to 2.60 Å, where Hf had 8 O at 2.04 to 2.43 Å. At a charge of +2, it has 6 O at 1.84 to 2.57 Å, where Hf had 8 O at 2.04 to 2.43 Å, and lies 0.5 Å off the site, and one O atom has moved 1.3 Å off its site. At a charge of −2, with two unpaired electrons and 41% of the atoms' spin on one Ti, it has 8 O at 1.97 to 2.61 Å, where Hf had 8 O at 2.04 to 2.43 Å. At a charge of +3, with one unpaired electron and 75% of the atoms' spin on two O, it has 6 O at 1.85 to 2.51 Å, where Hf had 8 O at 2.04 to 2.43 Å, and lies 0.6 Å off the site, and one O atom has moved 1.3 Å off its site.", "These energies put the crystal 35 meV per atom above its competing phases of other formulas, so it is taken as level with them, which narrows the chemical potentials' range or fixes them.", "At a charge of −1 the defect can capture a hole from the valence-band top, which frees 4.23 eV. The atoms then move, by 1.8 amu^½ Å in mass-weighted distance, and give 0.93 eV to phonons, so the emission peaks at 3.30 eV. Of that relaxation, 0.38 eV is the correction for the cell's size, mostly for the ions' polarisation beyond it. The motion and its forces are only those within the cell. By the forces that set off that motion, the phonons' mean energy is 72 meV, and so the Huang–Rhys factor is 13. That makes the band 0.61 eV wide at half its height in the cold, and 0.65 eV at 300 K. The two states' parabolas cross 2.9 eV up, which is the classical barrier to capture without light. Any error in HSE06's gap passes into these energies. Stiff modes rule the phonons' mean energy, so the Huang–Rhys factor is a lower bound. The hole is taken from its band's edge, though by this method it first traps itself in this crystal, by 0.51 eV, which would lower the zero-phonon line by as much. In our tests in GaN, this method's emission peaks were 0.15 to 0.9 eV too low.", "At a charge of −2, but for the move of the conduction-band bottom to HSE06's, electrons are bound hardly more deeply than in the perfect crystal, if at all, and may lie on the host. So that charge isn't counted. Whether a charge more negative than −1 is stable isn't known, since that turns on an energy that this method can't give.", "These numbers aren't settled, and are only for information. With the Fermi level at the valence-band top, the formation energy came out at 9.04 eV at a charge of −2. Counted from the valence-band top, the runs put the level (−1/−2) at 4.73 eV.", "With the Fermi level at the valence-band top, the formation energy is −0.39 eV at a charge of +1. By these runs that charge is never stable.", "O₂ is taken as no richer than at 1000 K and 1 bar, and all else is at 0 K. With the Fermi level near enough to the valence-band top, or less than 0.84 eV below the conduction-band bottom, its energy is below zero, so it would form until it had pushed the Fermi level back.", "By this method, but for the move of the valence-band top to HSE06's, the last hole at a charge of +3 and +2 is bound hardly more deeply, if at all, than one that traps itself in the perfect crystal, which gains 0.51 eV with its self-interaction avoided. So it may belong or pass to the host, and those charges may not be stable. By this method, the last electron at a charge of −1 is bound hardly more deeply, if at all, than one that traps itself in the perfect crystal, which gains 0.86 eV with its self-interaction avoided. So it may belong or pass to the host, and that charge may not be stable. Each charge's spin was chosen in PBEsol, at a k-point that splits degenerate levels, so a higher one may be the true one. An electron that might trap itself beside it wasn't sought. This Ti has no valence electron left to give once the defect's charge is 0, so at +2 the further holes are on the host's atoms, some of which may have formed a new bond. Only the nearest neighbours are listed, so longer bonds may be left out. In such a compound of Ti, HSE06's gap may be too wide as well as too narrow, and the levels' depths err with it. The edges' error also passes into the formation energies of charged states, and of those with a shallow or localised carrier.", "With two or more holes, this defect may have a lower structure than the search found, since the atoms around it can then bond or move in more ways than were tried. So the values that this is likeliest to change aren't given, and the others are for the structures that were found."]}, "run_times": {"this_property": ["Our DFT code, HSE06 single point with band energies (12 atoms, 75 k-points, bands at 5 k-points): 58 s on 16 vCPUs (AMD EPYC).", "Our DFT code, r²SCAN single point with band energies, 2 runs (12 atoms, 147 k-points): 11 s (bands at 4 k-points) and 15 s (bands at 15 k-points) on 4 vCPUs.", "Our DFT code, r²SCAN DFPT Γ-point phonons, permittivity and Born charges with their ground state (12 atoms, 75 k-points, 75-point k-mesh for the density and further k-points of its own for the field's response): 20 s on 16 vCPUs (AMD EPYC).", "Our DFT code, r²SCAN DFPT Γ-point phonons with their ground state (12 atoms, 288 k-points): 49 s on 16 vCPUs (AMD EPYC).", "pydefect, finite-size charge corrections, 31 runs: 2 to 4 s each on 4 vCPUs, summing to 72 s.", "Our DFT code, r²SCAN single point, 8 runs (60 atoms, 1 k-point): from 16 s (charged cell) to 57 s on 4 vCPUs (Intel Xeon), summing to 4.7 min.", "Its runs, timed or not, include those on the perfect crystal, and any on an element, but not those behind its hull of competing phases."]}}